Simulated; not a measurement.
{"fragment": "CoCl", "formula": "CoCl", "covered_by": "CH3CH(CH2)CH3*, 3 in the cell, or 3.3 a nm²", "abbreviations": {"CH3CH(CH2)CH3": "isobutyl, C4H9"}, "face": "CoAl(110)", "about": "Part of a network of reactions for the thermal atomic layer deposition of CoAl on itself. The slab was cut from the crystal at rev-vdW-DF2's lattice (a = 2.839 Å), and is 6.2 Å thick, with its lowest 50% of atoms held and Al and Co outermost. It's the face that NiAl and RhAl have lowest in rev-vdW-DF2, and its surface energy is 5% above that of CoAl's own lowest, (210), at the middle of the film's range of chemical potentials. In rev-vdW-DF2's tests of this slab with Cl, CO and an adatom, a finer k-mesh than the energies' moved an energy of adsorption by up to 0.02 eV (0.8%), a wider cell (where the site was the same) by 0.006 eV (0.3%), and more held layers by 0.04 eV (1.9%), where the percentages are of those energies' mean size. The clean slab has no moment in rev-vdW-DF2, but r²SCAN+rVV10 has a magnetic state that is 41 meV an atom lower, which isn't used.", "method": "Plane-wave PAW DFT in our DFT code. rev-vdW-DF2 made the structures and vibrations, from starts that learned potentials proposed, and r²SCAN+rVV10, optB88-vdW and RPBE are single points on those structures. optB88-vdW is close kin to rev-vdW-DF2, so their agreement shows little. RPBE has no dispersion, so it binds large fragments too weakly, to the slab and to each other. A star marks what is adsorbed. Energies are electronic, with no zero-point energy unless they say so. PET-MAD ran with D3 dispersion. The slab is Al32Co32, with its lowest 32 atoms held, in a cell of 0.91 nm² by 25 Å, with a dipole correction. Its k-mesh is 2×2 shifted for structures and 3×3 shifted for energies, which are extrapolated from a Gaussian smearing of 0.2 eV. Each energy had a search for lower electronic states. rev-vdW-DF2's also tested for a magnet, and the other methods have spin only where it found one. In a bond or a structure the slab's atoms are marked (s) and the layer's (l), and z is from the slab's highest atom under the layer alone. Atoms count as bonded within 1.22 times the sum of their covalent radii plus 0.1 Å, and hollows of different stacking aren't told apart. Wavenumbers are with the slab held still, so by the reduced mass the stretch of a bond to one of its atoms is too low, by up to about half where that atom is much the lighter. The layer is held still too, so the stretch of a heavy atom's bond to one of its light atoms can be several times too low. The layer's copies are spectators, and whatever the equation names is added to them. Every structure has that same count, which stay whole on the slab but are arranged anew, and its energy is taken against the layer alone, as its own search arranged it, which needn't be the lowest way. What is added can squeeze the spectators into the rest of a small cell, which can cost more than on a wide face at this coverage. Only a metal atom that is added, bare or in a complex, may bond to spectators, and not if one of its ligands is their like. Any other bond to one counts as another species, and so as another step. Whether such a layer would form, or last at a process's temperature, isn't tested here.", "the_layer_alone_in_rev-vdW-DF2": {"copies_by_their_bonds": {"C to 1 Al and 2 Co": 2, "C to 1 Al and 2 Co; H to 1 Co": 1}}, "known_errors": ["Against 9 binding energies of H, O and small molecules on Ru, Rh and Ir, derived from measurements, the mean absolute error was 0.33 eV (29% of the mean size) in rev-vdW-DF2, 0.49 (43%) in r²SCAN+rVV10, 0.33 (29%) in optB88-vdW and 0.29 (25%) in RPBE. In rev-vdW-DF2, all of them were too strong. RPBE's error is mostly that of NH₃ and two alkanes, which it binds too weakly or not at all. In rev-vdW-DF2, 7 differences between them of over 0.2 eV (0.61 on average) were 25% off, and 100% had the right sign. So rev-vdW-DF2 missed our pass mark (0.2 eV and 25%, with differences under 50% off and 85% right in sign). Trends between faces are barely tested. No measured case had a halogen, a precursor or a large ligand, or was on Mo or a compound.", "In all 26 whole reactions that were checked against tabulated enthalpies (of metal halides, carbonyls and RuO₄), all four methods put the way from the gaseous precursor to the film too far uphill, by a mean 1.6 to 1.9 eV a molecule (47% to 57% of the mean size). Their spread doesn't show this error, and how it's shared among the steps is unknown.", "That check is of clean faces. Among spectators only two values were checked, water's binding among O on Ru and CO's barrier to burning among O on Rh (with 0.44 of a layer, against the measured 0.5), and the mean absolute error was 0.18 eV (20% of the mean size) in rev-vdW-DF2, 0.33 (37%) in r²SCAN+rVV10, 0.18 (21%) in optB88-vdW and 0.27 (30%) in RPBE. These are too few for a pass.", "A lower arrangement may exist. A fragment that is no step's reactant has seldom had such a start.", "Of 161 random states and tops on covered faces, a search twice as long from another seed found one lower by over 0.1 eV for 29 (18%), by 1.12 eV at most, and only a higher one for 25. It found one for 1 of the 2 that had none.", "In 14 random cases with no spin in the narrower cells, VASP's r²SCAN+rVV10 gave the saddles' heights over their two ends within 0.008 eV of this program's on average (1.0% of their mean size), and 0.04 eV at worst."], "search": "The learned potential PET-MAD relaxed 72 starts, and then 32 changes to the lowest. Some were set aside, as a spectator broke up (1 start). Another learned potential relaxed the lowest again. DFT relaxed 5 of the proposed structures.", "reaction": "Co(solid) + HCl(g) → CoCl* + 0.5 H2(g)", "its_energy_eV": {"covered": {"rev-vdW-DF2": -0.89, "optB88-vdW": -1.04, "RPBE": -0.7, "range": "0.34 eV, 39% of their mean size (0.15 eV without RPBE)", "signs": "agree"}, "clean": {"rev-vdW-DF2": -0.55, "optB88-vdW": -0.66, "RPBE": -0.61}}, "rise_from_the_clean_face_eV": {"rev-vdW-DF2": -0.34, "optB88-vdW": -0.38, "RPBE": -0.09, "signs": "agree"}, "in_rev-vdW-DF2": {"bonded": "Co to 2 Al and 2 Co", "bonded_on_the_clean_face": "Co to 2 Al and 2 Co", "bonds_to_the_slab_Å": {"Co1–Co(s)": [2.24, 2.27], "Co1–Al(s)": [2.59, 2.67]}, "own_bonds_Å": {"Co1–Cl2": 2.13}, "bader_charge_e": -0.53, "bader_charges_e": {"Co1": 0.04, "Cl2": -0.58}, "work_function_eV": {"the_layer_alone": 3.73, "with_it": 4.44}, "moment_of_the_cell_μB": 3.97, "wavenumbers_cm-1": "53 75 101 152 172 394", "to_the_nearest_spectators_Å": ["Cl2–H(l) 3.03", "Co1–H(l) 3.14", "Cl2–C(l) 3.99"], "structure_Å": "Co1 0.00 0.00 1.63; Cl2 -0.37 -0.08 3.73; Al(s) -1.63 1.20 0.01; Al(s) 1.74 -1.20 0.00; Co(s) -0.73 -1.13 -0.17; Co(s) 0.87 1.10 -0.15; H(l) -2.24 2.21 3.04; H(l) 2.76 1.30 2.35; C(l) -3.45 -2.59 3.36"}, "notes": ["The solid metal has r²SCAN+rVV10's own change with spin, which is larger than rev-vdW-DF2's. So no energy against it is given in that method where the surface takes rev-vdW-DF2's."], "doubts": ["Some of these results are doubtful; see the notes after them."], "notes_on_the_results": {"doubts": ["CoCl* has a moment, but r²SCAN+rVV10 would make the whole slab a magnet. So that method ran without spin, and its energy includes rev-vdW-DF2's change with spin, of -0.63 eV.", "CoCl* on the clean face has a moment, but r²SCAN+rVV10 would make the whole slab a magnet. So that method ran without spin, and its energy includes rev-vdW-DF2's change with spin, of -0.49 eV.", "CoCl* on the clean face had the program's warning on its electronic state: lower energy magnetic state."]}, "run_times": ["a search for a fragment's layers with the learned potential PET-MAD (142 atoms): 4,165 s on 16 vCPUs (AMD EPYC).", "anneals by molecular dynamics, and relaxations with a learned potential, and not DFT (103 atoms): 132 s on one shared H100.", "relaxations with a learned potential, and not DFT, 2 runs (103 to 105 atoms): 4 s each on one shared H100.", "rev-vdW-DF2 relaxation of a slab in our DFT code, 10 runs (103 to 105 atoms): 60 to 1,256 s each on 16 vCPUs (AMD EPYC, Intel Xeon).", "rev-vdW-DF2 single point on a slab in our DFT code, with a search for lower electronic states, 3 runs (103 to 105 atoms): 17 to 409 s each on 16 vCPUs (AMD EPYC).", "a search for a fragment's poses with the learned potential PET-MAD (66 atoms): 96 s on 16 vCPUs (AMD EPYC).", "a search for a fragment's poses among spectators with the learned potential PET-MAD (105 atoms): 410 s on 16 vCPUs (AMD EPYC).", "r²SCAN+rVV10 single point on a slab in our DFT code, with a search for lower electronic states, 2 runs (103 to 105 atoms): 162 to 279 s each on 16 vCPUs (AMD EPYC, Intel Xeon).", "optB88-vdW single point on a slab in our DFT code, with a search for lower electronic states (103 atoms): 46 s on 16 vCPUs (AMD EPYC).", "RPBE single point on a slab in our DFT code, with a search for lower electronic states (103 atoms): 37 s on 16 vCPUs (AMD EPYC).", "rev-vdW-DF2 single point on a slab in our DFT code, with a search for lower electronic states (105 atoms): 393 s on 32 vCPUs (AMD EPYC).", "rev-vdW-DF2 force constants of an adsorbate by finite differences in our DFT code (105 atoms): 334 s on 16 vCPUs (Intel Xeon).", "optB88-vdW single point on a slab in our DFT code, with a search for lower electronic states (105 atoms): 278 s on 32 vCPUs (AMD EPYC).", "RPBE single point on a slab in our DFT code, with a search for lower electronic states (105 atoms): 360 s on 32 vCPUs (Intel Xeon)."]}